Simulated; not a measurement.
{"formula": "CaY2S4", "space_group": "Pnma", "property": "point defect", "of": {"defect": "interstitial S"}, "method": {"name": "r²SCAN supercell at one k-point, searched from several starting structures in PBEsol, corrected for its size, and set against HSE06's band edges", "program": "VASP 6.6.1, with our DFT code for the band edges and the permittivity, and pydefect 0.10.1 for the correction"}, "notes": ["Charges from 0 to −2 were calculated, in a supercell of 84 atoms whose images lie 11.7 Å apart. There, at one mean-value k-point, away from Γ, VASP relaxed nine defect structures with PBEsol, and then, with r²SCAN, the best at each charge that the defect held. A relaxation stops, often at its first step in the second functional, once it is predicted to gain under 4 meV more in the first or 8 meV in the second, and that gain is counted. One that runs out of steps may have up to 50 meV left. The size correction (after Kumagai and Oba) uses a static permittivity of 14.3 to 15.5 by axis.", "Only its likeliest places were calculated, so a lower one may have been missed. Only the nearest neighbours are listed, so longer bonds may be left out. HSE06 often makes so wide a gap too narrow, by a few tenths of an eV or, in the widest, by over 2 eV, so levels may lie further from one edge or both than is given, and one just inside the true gap may be missed. The edges' error also passes into the formation energies of charged states, and of those with a shallow or localised carrier.", "The remaining notes are on the crystal's structure and ground state.", "The gap in r²SCAN is typically 20 to 30% too narrow, by our tests."], "caution": "Some of these results are doubtful; see the notes after them.", "structure": {"cell": {"a": 12.997, "b": 3.898, "c": 13.133}, "sites": [["Ca", "4c", 0.1298, 0.25, 0.0819], ["Y", "4c", 0.3541, 0.25, 0.2967], ["Y", "4c", 0.3917, 0.25, 0.9168], ["S", "4c", 0.0288, 0.25, 0.8824], ["S", "4c", 0.2442, 0.25, 0.4744], ["S", "4c", 0.2821, 0.25, 0.737], ["S", "4c", 0.4672, 0.25, 0.1173]], "relaxed_in": "r²SCAN", "starting_structure": "a calculated one from the Materials Project"}, "values": {"host_band_gap_eV": 2.47, "stable_charges": [0, -2], "further_charges_may_be_stable": true, "transition_levels": [{"charges": "0/-2", "above_valence_band_eV": 2.17, "below_conduction_band_eV": 0.3}], "formation_energy_with_fermi_level_at_valence_band_top_eV": {"0": 0.9, "-2": 5.24}, "formation_energy_with_fermi_level_in_mid_gap_eV": 0.9, "growth_for_these_energies": {"favours_the_defect": "most", "chemical_potentials_from_elements_at_0_K_eV": {"S": 0.0}, "in_equilibrium_with": ["elemental S"]}, "opposite_growth": {"chemical_potentials_from_elements_at_0_K_eV": {"S": -2.71}, "in_equilibrium_with": ["solid CaS from the Materials Project", "solid Y₅S₆ from Alexandria"], "adds_to_formation_energy_eV": 2.71}}, "ground_state": {"method": "r²SCAN", "program": "our DFT code", "energy_above_hull_meV_per_atom": 0, "magnetic_order": "none"}, "notes_on_the_results": {"notes": ["Aligned by the mean electrostatic potential, HSE06's valence-band top lies 0.37 eV below r²SCAN's, and its conduction-band bottom 0.15 eV above r²SCAN's, whose gap is 1.94 eV with the supercell's settings. Unless it is said below, a deep level stays put while those edges move, so its depth changes by that edge's shift.", "The level (0/−2) takes more than one electron at once (negative U), and there the charge −1 lies 0.23 eV higher with its hole self-trapped (and its self-interaction taken out).", "At a charge of −2, it has 1 Ca at 2.64 Å, 3 Y at 2.65 Å and 5 S at 2.81 to 3.22 Å. At a charge of 0, it has 1 S at 2.12 Å, and one S atom has moved 0.9 Å away from it.", "The following capture's numbers are only for information, and aren't settled, since one of its two states is never stable. At a charge of −1 the defect can capture an electron from the conduction-band bottom, which frees 0.53 eV. The atoms then move, by 3.3 amu^½ Å in mass-weighted distance, and give 0.67 eV to phonons, which is more than that, so it gives off no light. Of that relaxation, 0.15 eV is the correction for the cell's size, mostly for the ions' polarisation beyond it. The motion and its forces are only those within the cell. By the forces that set off that motion, the phonons' mean energy is 38 meV, and so the Huang–Rhys factor is 18. The two states' parabolas cross 0.01 eV up, which is the classical barrier to capture without light. Any error in HSE06's gap passes into these energies. This capture is at the level (−1/−2), 1.94 eV above the valence-band top and 0.53 eV below the conduction-band bottom. That isn't among the levels above, since the state at a charge of −1 misses being stable by 0.23 eV where it comes nearest. In that state the hole traps itself. It is shared by two S, which close from 2.81 to 2.52 Å and hold 33% and 24% of its orbital.", "No run was made at a positive charge, since the search stops where PBEsol shows no level of the defect's own for more holes, so such a state isn't ruled out. That near the conduction-band bottom, and at so high a charge, (0/−2) may not lie in the gap at all, given the error of the correction for the cell's size.", "With the Fermi level at the valence-band top, the formation energy is 3.30 eV at a charge of −1. By these runs that charge is never stable.", "The remaining notes are on the crystal's structure and ground state.", "Learned potentials relaxed some other structures of this formula and put them higher, and DFT didn't calculate them, so one may still be lower."], "on_the_method": {"known_error": "This sort of defect wasn't checked systematically, but donors' levels deeper than 0.1 eV were 0.4 eV from measured ones on average, and anion vacancies' 0.6 eV; formation energies were 0.5 eV off for Schottky and Frenkel pairs, nearly all in halides, and a like calculation of neutral oxygen vacancies was 0.8 eV off."}}, "run_times": {"this_property": ["Our DFT code, r²SCAN single point (28 atoms, 20 k-points): 20 s on 4 vCPUs (AMD EPYC).", "Our DFT code, HSE06 single point (28 atoms, 24 k-points): 3.9 min on 32 vCPUs (AMD EPYC).", "Our DFT code, r²SCAN single point with band energies (28 atoms, 32 k-points, bands at 4 k-points): 10 s on 16 vCPUs (AMD EPYC).", "Our DFT code, r²SCAN DFPT Γ-point phonons, permittivity and Born charges with their ground state (28 atoms, 24 k-points, further k-points of its own for the field's response): 3.6 min on 16 vCPUs (AMD EPYC).", "pydefect, finite-size charge corrections, 15 runs: 2 to 8 s each on 4 vCPUs, summing to 56 s.", "Its runs, timed or not, include those on the perfect crystal, and any on an element, but not those behind its hull of competing phases."]}}